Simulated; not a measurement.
{"fragment": "CH3CH2OH", "formula": "C2H6O", "face": "Pt(111)", "about": "Part of a network of reactions for the thermal atomic layer deposition of Pt on itself. The slab was cut from the crystal at rev-vdW-DF2's lattice (a = 3.954 Å), and is 6.8 Å thick, with its lowest 50% of atoms held. In rev-vdW-DF2's tests of this slab with Cl, CO and an adatom, a finer k-mesh than the energies' moved an energy of adsorption by up to 0.02 eV (1.5%), a wider cell (where the site was the same) by 0.03 eV (1.7%), and more held layers by 0.04 eV (2.7%), where the percentages are of those energies' mean size.", "method": "Plane-wave PAW DFT. rev-vdW-DF2 made the structures and vibrations, from starts that learned potentials proposed, and r²SCAN+rVV10, optB88-vdW and RPBE are single points on those structures. optB88-vdW is close kin to rev-vdW-DF2, so their agreement shows little, and RPBE has no dispersion, so it binds large fragments too weakly. A star marks what is adsorbed. Each fragment is alone in its cell on a clean face, where a film that grows is crowded and rough. Energies are electronic, with no zero-point energy unless they say so. The slab is Pt76, with its lowest 38 atoms held, in a cell of 1.29 nm² by 25 Å, with a dipole correction. Its k-mesh is 2×2 shifted for structures and 3×3 shifted for energies, which are extrapolated from a Gaussian smearing of 0.2 eV. Each energy had a search for lower electronic states. rev-vdW-DF2's also tested for a magnet, and the other methods have spin only where it found one. Free molecules and solids were relaxed in rev-vdW-DF2 too, in cells and meshes of their own, and each method has one cutoff for them and the slab. Atoms count as bonded within 1.22 times the sum of their covalent radii plus 0.1 Å, and hollows of different stacking aren't told apart. Wavenumbers are with the slab held still, so by the reduced mass the stretch of a bond to one of its atoms is too low, by up to about half where that atom is much the lighter.", "search": "The learned potential PET-MAD relaxed 112 starts, which were made by docking it at random sites. It then tried 64 changes to the lowest. Another learned potential relaxed 144 more starts. DFT relaxed 5 of the proposed structures.", "known_errors": ["Against 9 binding energies of H, O and small molecules on Ru, Rh and Ir, derived from measurements, the mean absolute error was 0.33 eV (29% of the mean size) in rev-vdW-DF2, 0.49 (43%) in r²SCAN+rVV10, 0.33 (29%) in optB88-vdW and 0.29 (25%) in RPBE. In rev-vdW-DF2, all of them were too strong. RPBE's error is mostly that of NH₃ and two alkanes, which it binds too weakly or not at all. In rev-vdW-DF2, 7 differences between them of over 0.2 eV (0.61 on average) were 25% off, and 100% had the right sign. So rev-vdW-DF2 missed our pass mark (0.2 eV and 25%, with differences under 50% off and 85% right in sign). Trends between faces are barely tested. No measured case had a halogen, a precursor or a large ligand, or was on Mo or a compound.", "A random 75 early fragments were searched again, about three times as hard and from another seed. In rev-vdW-DF2 that found a state over 0.1 eV lower (3% of a mean formation energy) in 6 of them, by at most 0.8 eV. The larger ones among them had had about 50 to 65 starts on PET-MAD, where later ones have 112."], "adsorption_energy_eV": {"reaction": "CH3CH2OH(g) → CH3CH2OH*", "rev-vdW-DF2": -0.68, "r²SCAN+rVV10": -0.87, "optB88-vdW": -0.73, "RPBE": 0.12, "range": "0.99 eV, 165% of their mean size (0.19 eV without RPBE)", "signs": "differ, but only by RPBE's"}, "formation_energy_eV": {"reaction": "2 CH4(g) + H2O(g) → CH3CH2OH* + 2 H2(g)", "rev-vdW-DF2": 0.99, "r²SCAN+rVV10": 0.97, "optB88-vdW": 0.91, "RPBE": 2.05, "range": "1.14 eV, 93% of their mean size (0.08 eV without RPBE)", "signs": "agree"}, "desorption": {"about": "Whole, by detailed balance with an ideal gas, assuming that every collision sticks with no barrier, on 15 sites a nm². It may react sooner. The adsorbate's atoms vibrate harmonically on a rigid slab, with imaginary modes and those under 50 cm⁻¹ raised to that, which understates the entropy of what is loosely bound.", "°C": [200, 300, 400], "rev-vdW-DF2_zero_point_change_on_adsorbing_eV": 0.02, "free_energy_of_adsorption_at_10_Pa_eV": {"rev-vdW-DF2": [0.52, 0.76, 1.0], "r²SCAN+rVV10": [0.33, 0.57, 0.8], "optB88-vdW": [0.47, 0.7, 0.94]}, "log10_rate_constant_per_s": {"rev-vdW-DF2": [9.6, 10.7, 11.4], "r²SCAN+rVV10": [7.6, 9.0, 10.0], "optB88-vdW": [9.0, 10.2, 11.0], "range": [2.0, 1.7, 1.4]}, "unbound_at_this_structure_or_too_weakly_bound_for_a_rate_in": ["RPBE"]}, "in_rev-vdW-DF2": {"bonded": "O to 1 Pt", "bonds_to_the_slab_Å": {"O8–Pt(s)": [2.32]}, "own_bonds_Å": {"C1–H2": 1.1, "C1–H3": 1.11, "C1–H4": 1.1, "C1–C5": 1.51, "C5–H6": 1.11, "C5–H7": 1.1, "C5–O8": 1.46, "O8–H9": 0.98}, "bader_charge_e": 0.12, "bader_charges_e": {"C1": 0.03, "H2": 0.02, "H3": 0.02, "H4": 0.02, "C5": 0.43, "H6": 0.03, "H7": 0.02, "O8": -1.0, "H9": 0.56}, "work_function_eV": {"clean": 5.95, "with_it": 5.19}, "d_band_centre_of_the_bonded_atoms_when_clean_eV": -2.18, "largest_move_of_a_slab_atom_Å": 0.06, "wavenumbers_cm-1": "35 58 66 101 144 191 272 396 547 779 831 997 1024 1117 1210 1249 1344 1374 1410 1417 1437 2838 2875 2959 2987 3031 3544", "structure_Å": "C1 0.00 0.00 3.39; H2 -0.73 0.65 3.89; H3 0.29 0.47 2.43; H4 0.91 -0.07 4.00; C5 -0.56 -1.38 3.15; H6 0.16 -2.03 2.62; H7 -0.84 -1.87 4.10; O8 -1.78 -1.26 2.36; H9 -2.24 -2.13 2.35; Pt(s) -1.64 -1.06 0.05"}, "run_times": ["a search for a fragment's poses with the learned potential PET-MAD (85 atoms): 684 s on 16 vCPUs (AMD EPYC).", "relaxations with a learned potential, and not DFT (85 atoms): 29 s on one shared H100.", "rev-vdW-DF2 relaxation of a slab, 6 runs (76 to 85 atoms): 85 to 496 s each on 16 vCPUs (AMD EPYC, Intel Xeon).", "rev-vdW-DF2 single point on a slab, with a search for lower electronic states, 3 runs (76 to 85 atoms): 26 to 905 s each on 16 vCPUs (AMD EPYC).", "r²SCAN+rVV10 single point on a slab, with a search for lower electronic states, 2 runs (76 to 85 atoms): 201 to 355 s each on 16 vCPUs (AMD EPYC, Intel Xeon).", "optB88-vdW single point on a slab, with a search for lower electronic states, 2 runs (76 to 85 atoms): 97 to 106 s each on 16 vCPUs (AMD EPYC).", "RPBE single point on a slab, with a search for lower electronic states, 2 runs (76 to 85 atoms): 88 to 106 s each on 16 vCPUs (Intel Xeon).", "rev-vdW-DF2 force constants of an adsorbate by finite differences in the DFT code, 2 runs (85 atoms): 581 to 834 s each on 16 vCPUs (AMD EPYC, Intel Xeon)."]}